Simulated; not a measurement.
{"formula": "K2P3", "space_group": "Fddd", "property": "effective masses", "method": {"name": "r²SCAN+rVV10 without spin–orbit coupling or phonons, as the bare bands' conductivity masses, averaged over each edge's carriers at 300 K", "program": "The DFT code and BoltzTraP2 26.3.1", "known_error": "In our tests against HSE06 with spin–orbit coupling, r²SCAN's mean masses were 8% off for the electrons of 12 semiconductors and 13% off for the holes of nine, which were mostly too light."}, "notes": ["A carrier's mass is the harmonic mean over directions.", "The distance to the next band is the least at one k-point, among the states within 0.1 eV of the edge.", "Coordinates of k are in the reciprocal axes of the conventional cell.", "The remaining notes are on the crystal's structure and ground state.", "The gap in r²SCAN+rVV10 is typically 20 to 30% too narrow, by our tests."], "values": {"electron_mass_mₑ": 0.97, "electron_masses_by_direction_mₑ": {"along a": 0.45, "along b": 1.5, "along c": 4.8}, "electron_density_of_states_mass_mₑ": 1.7, "effective_density_of_conduction_states_at_300_K_per_cm3": 5.6e+19, "conduction_bottom_at": "near k = (0, 0, 0.5)", "distance_to_the_next_conduction_band_eV": 0.0, "hole_mass_mₑ": 2.8, "hole_masses_by_direction_mₑ": {"along b": 1.9, "along c": 3.4, "along a": 4.3}, "hole_density_of_states_mass_mₑ": 3.7, "effective_density_of_valence_states_at_300_K_per_cm3": 1.8e+20, "valence_top_at": "near k = (0, 0, 0.5)", "distance_to_the_next_valence_band_eV": 0.0}, "structure": {"origin_choice": 2, "cell": {"a": 8.242, "b": 14.646, "c": 18.573}, "sites": [["K", "16g", 0.125, 0.125, 0.2508], ["K", "16g", 0.125, 0.125, 0.4891], ["P", "16f", 0.125, 0.4782, 0.125], ["P", "32h", 0.1021, 0.3014, 0.8769]], "relaxed_in": "r²SCAN+rVV10", "starting_structure": "a calculated one from the Materials Project"}, "ground_state": {"method": "r²SCAN+rVV10", "program": "dft", "energy_above_hull_meV_per_atom": 0, "magnetic_order": "none"}, "run_times": {"this_property": ["r²SCAN+rVV10 single point with band energies, 6 runs (20 atoms, 3×3×3 k-mesh): from 12 s (bands at 27 k-points) to 34 s (bands at 320 k-points) on 16 vCPUs (AMD EPYC), summing to 2.2 min.", "r²SCAN+rVV10 single point with band energies (20 atoms, 3×3×3 k-mesh, bands at 1 k-point): 13 s on 4 vCPUs (AMD EPYC).", "BoltzTraP2, band interpolation and Boltzmann transport (20 atoms, 10 bands, 380 irreducible k-points): 23 s on 4 vCPUs (AMD EPYC).", "Together these used 37 vCPU-minutes."]}}